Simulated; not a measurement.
{"material": "YCu₅ on Ge(111)", "family": "metallic compounds on silicon and germanium", "design": {"semiconductor": "Ge", "face": "(111)", "contact": "YCu5"}, "name": "YCu₅ on Ge(111)", "semiconductor": "Ge", "semiconductor_face": "(111)", "contact": "YCu5", "contact_structure": "relaxed from COD 2106139", "contact_space_group": "P6/mmm", "spin": "none, so any magnetic order is left out", "terminating_element": null, "segregated_element": null, "method": "Periodic cells of alternating semiconductor and contact, each with two interfaces and its own orientation of the contact, which takes the strain. The learned potential PET-MAD chose each cell's endings and arrangement. Our DFT code then relaxed all but the semiconductor's middle in r²SCAN (PAW, 480 eV). A barrier joins r²SCAN's Fermi level to the bulk's HSE06 band edges through the electrostatic potential in that middle, with spin–orbit coupling in the valence edge. It and the interface energy are means of the cell's two interfaces. The interface energy is against the bulk semiconductor and the strained contact, whose strain energy is the learned potential's, at the chemical potentials given, which are in the middle of any range that is left free, and against the pure element for any added atoms. That with no reservoir has each cell at the potentials that favour it least, of those that the two crystals allow. A relaxation has settled once its forces are under 0.12 eV/Å and the next step promises under 0.03 eV, or once they are under 0.35 eV/Å and two steps have gained under 0.03 eV.", "check_against_measurements": {"summary": "This method failed its comparison with measurements on such contacts. Against published barriers of 12 compound contacts on Si and Ge, half of them sputtered nitrides and most with one reading, it was 0.30 eV off (root mean square). The difference between two contacts was 0.36 eV off, which is worse than the 0.26 eV of predicting none, and had the right sign in only 7 of 18 pairs that differ by 0.2 eV or more. Three of the nitrides, including the worst miss, had an amorphous layer at the interface, which the calculation lacks, but it fails without them too. SiGe and interface energies are unchecked. So these values are this method's, and aren't known to be a real contact's.", "properties": {}}, "known_limit": "In the comparison with measurements, six of the seven contacts on Ge whose electron barriers were calculated under 0.35 eV measure 0.49 to 0.60 eV. So a low calculated electron barrier on Ge, or a high one for holes, is probably not a real contact's.", "notes": ["every interface is clean and at 0 K; the search lets the outer 3 to 4 Å of each crystal mix, which for a reactive metal can take up most or all of the contact, as that may be only 11 Å thick", "the search is short and can miss the lowest arrangement, and the barriers have no image lowering or band bending", "the k-mesh is shifted to leave out the zone's centre, so states at a band's very edge aren't sampled; a negative barrier means that the Fermi level lies in the band, and its size is rough", "VASP supplied the band edges' small steps from the k-mesh to the true extrema, and the spin–orbit shift"], "caution": "Some of these results are doubtful; see the notes after them.", "electron_barrier_eV": 0.51, "hole_barrier_eV": 0.15, "hse06_band_gap_eV": 0.65, "interface_energy_J_per_m2": 0.21, "interface_energy_with_no_reservoir_J_per_m2": 0.49, "values_are": "means over the cells", "cells_without_a_result": 0, "barrier_standard_error_eV": 0.14, "barrier_standard_error_is": "from the 0.14 eV by which such a contact's cells usually scatter", "chemical_potentials_against_the_elements_eV": {"Ge": 0.0, "Y": -0.6, "Cu": -0.12}, "cells": [{"contact_face": "(0001)", "contact_strains_percent": [6.3, 6.3], "area_angstrom2": 97.6, "formula": "Cu66Ge112Y19", "electron_barrier_eV": 0.51, "hole_barrier_eV": 0.15, "interface_energy_J_per_m2": 0.21, "k_mesh": [4, 4, 1], "largest_force_eV_per_angstrom": 0.037, "relaxation_settled": true, "thickest_mixed_layer_angstrom": 2.0, "contact_atoms": 85, "contact_atoms_over_3.6_angstrom_from_the_semiconductors": 56, "structure_from_the_learned_potential": {"lattice_angstrom": [[-2.007, 10.427, 0.0], [-8.027, -6.951, 0.0], [-4.426, 1.76, 40.06]], "species": ["Cu", "Cu", "Cu", "Cu", "Cu", "Cu", "Cu", "Cu", "Cu", "Cu", "Cu", "Cu", "Y", "Y", "Y", "Y", "Ge", "Cu", "Cu", "Cu", "Cu", "Cu", "Cu", "Y", "Ge", "Ge", "Ge", "Ge", "Ge", "Ge", "Ge", "Ge", "Ge", "Ge", "Ge", "Ge", "Ge", "Ge", "Ge", "Ge", "Ge", "Ge", "Ge", "Ge", "Ge", "Ge", "Ge", "Ge", "Ge", "Ge", "Ge", "Ge", "Ge", "Ge", "Ge", "Ge", "Ge", "Ge", "Ge", "Ge", "Ge", "Ge", "Ge", "Ge", "Ge", "Ge", "Ge", "Ge", "Ge", "Ge", "Ge", "Ge", "Ge", "Ge", "Ge", "Ge", "Ge", "Ge", "Ge", "Ge", "Ge", "Ge", "Ge", "Ge", "Ge", "Ge", "Ge", "Ge", "Ge", "Ge", "Ge", "Ge", "Ge", "Ge", "Ge", "Ge", "Ge", "Ge", "Ge", "Ge", "Ge", "Ge", "Ge", "Ge", "Ge", "Ge", "Ge", "Ge", "Ge", "Ge", "Ge", "Ge", "Ge", "Ge", "Ge", "Ge", "Ge", "Ge", "Ge", "Ge", "Ge", "Ge", "Y", "Y", "Ge", "Ge", "Ge", "Ge", "Ge", "Ge", "Ge", "Ge", "Ge", "Ge", "Ge", "Ge", "Ge", "Cu", "Cu", "Y", "Cu", "Cu", "Cu", "Cu", "Y", "Cu", "Y", "Cu", "Y", "Cu", "Cu", "Cu", "Cu", "Cu", "Cu", "Cu", "Cu", "Cu", "Cu", "Cu", "Cu", "Y", "Y", "Y", "Y", "Cu", "Cu", "Cu", "Cu", "Cu", "Cu", "Cu", "Cu", "Cu", "Cu", "Cu", "Cu", "Cu", "Cu", "Cu", "Cu", "Cu", "Cu", "Cu", "Cu", "Y", "Y", "Y", "Y", "Cu", "Cu", "Cu", "Cu", "Cu", "Cu", "Cu", "Cu"], "cartesian_positions_angstrom": [[-3.982, 3.97, -16.371], [-3.01, -1.147, -16.209], [-3.52, 1.395, -16.231], [-5.481, -0.318, -16.246], [-7.953, 0.542, -16.171], [-1.515, 3.132, -16.18], [-2.449, 8.43, -16.226], [-7.474, -2.125, -16.217], [-4.519, 6.728, -16.154], [-6.984, -4.678, -16.177], [-8.549, 3.221, -16.159], [-6.586, 4.89, -16.144], [-1.995, 5.784, -14.823], [-1.195, 0.642, -14.476], [-4.864, -2.743, -14.488], [-5.954, 2.095, -14.478], [-4.973, 5.083, -14.36], [-8.999, 1.756, -14.271], [-7.99, -3.526, -14.272], [-3.872, 8.262, -14.265], [-6.968, -0.736, -14.27], [-3.151, 2.933, -14.28], [-4.005, -0.006, -14.161], [-7.96, 4.631, -13.488], [-2.061, -1.215, -12.073], [-6.012, -1.065, -12.079], [-3.912, 2.25, -12.081], [-8.119, -4.493, -12.039], [-8.082, 2.139, -12.037], [-1.975, 5.792, -11.978], [-5.847, 5.842, -11.932], [-0.028, 0.006, -11.187], [-5.981, 3.417, -11.185], [-6.006, -3.418, -11.149], [-3.995, -0.013, -11.086], [-2.054, 3.53, -11.025], [-8.029, -0.084, -11.003], [-3.889, 6.978, -11.0], [-8.03, -6.935, -8.675], [-6.026, 3.459, -8.674], [-6.005, -3.471, -8.648], [-4.005, -0.002, -8.62], [-2.014, 3.46, -8.579], [-8.002, -0.003, -8.564], [-4.01, 6.966, -8.561], [-8.024, 4.632, -7.819], [-4.024, 4.629, -7.792], [-1.99, 8.126, -7.789], [-8.024, -2.329, -7.784], [-2.003, 1.146, -7.783], [-6.0, 1.16, -7.782], [-4.017, -2.308, -7.78], [-8.027, -2.317, -5.325], [-2.007, 8.11, -5.325], [-6.02, 1.158, -5.325], [-8.027, 4.634, -5.325], [-2.007, 1.158, -5.325], [-4.013, 4.634, -5.325], [-4.013, -2.317, -5.325], [-6.02, -1.158, -4.506], [-8.027, 2.317, -4.506], [-4.013, 2.317, -4.506], [-6.02, 5.793, -4.506], [-8.027, -4.634, -4.506], [-2.007, 5.793, -4.506], [-2.007, -1.158, -4.506], [-6.02, -1.158, -2.048], [-8.027, 2.317, -2.048], [-4.013, 2.317, -2.048], [-6.02, 5.793, -2.048], [-8.027, -4.634, -2.048], [-2.007, 5.793, -2.048], [-2.007, -1.158, -2.048], [-4.013, 0.0, -1.229], [-6.02, 3.476, -1.229], [-2.007, 3.476, -1.229], [-4.013, 6.951, -1.229], [-6.02, -3.476, -1.229], [-8.027, 0.0, -1.229], [-2.007, 10.427, -1.229], [-4.013, 0.0, 1.229], [-6.02, 3.476, 1.229], [-2.007, 3.476, 1.229], [-4.013, 6.951, 1.229], [-6.02, -3.476, 1.229], [-8.027, 0.0, 1.229], [0.0, 0.0, 1.229], [-2.007, 1.158, 2.048], [-4.013, 4.634, 2.048], [-8.027, -2.317, 2.048], [-2.007, 8.11, 2.048], [-4.013, -2.317, 2.048], [-6.02, 1.158, 2.048], [-8.027, 4.634, 2.048], [-2.007, 1.158, 4.506], [-4.013, 4.634, 4.506], [-8.027, -2.317, 4.506], [-2.007, 8.11, 4.506], [-4.013, -2.317, 4.506], [-6.02, 1.158, 4.506], [-8.027, 4.634, 4.506], [-8.027, -4.634, 5.325], [-2.007, 5.793, 5.325], [-6.02, -1.158, 5.325], [-8.027, 2.317, 5.325], [-2.007, -1.158, 5.325], [-4.013, 2.317, 5.325], [-6.02, 5.793, 5.325], [-3.984, 2.283, 7.77], [-6.022, -1.169, 7.769], [-1.975, -1.235, 7.768], [-5.936, 5.854, 7.791], [-8.002, 2.335, 7.805], [-2.092, 5.834, 7.809], [-8.009, -4.617, 7.822], [-8.064, -0.009, 8.564], [-3.99, -0.104, 8.613], [-5.972, -3.466, 8.628], [-5.994, 3.524, 8.646], [-10.023, 3.477, 8.648], [-1.988, 3.508, 8.667], [-4.02, 6.966, 8.892], [-4.19, 1.787, 10.746], [-2.845, -1.515, 11.053], [-8.282, -0.029, 11.018], [-5.586, -3.117, 11.046], [-9.785, 3.527, 11.153], [-1.649, 3.489, 11.198], [-6.094, 3.76, 11.23], [-7.634, -2.187, 12.099], [-1.779, 1.133, 12.093], [-7.944, 5.075, 12.109], [-6.794, 1.417, 12.26], [-1.977, 8.214, 12.31], [-4.2, 6.582, 12.418], [-3.721, 4.104, 12.511], [-4.908, -0.25, 12.726], [-2.958, 0.061, 14.073], [-2.198, 2.664, 14.11], [-4.611, -2.851, 14.098], [-8.286, 1.565, 14.175], [-6.736, -0.688, 14.189], [-3.571, 8.198, 14.19], [-7.603, -3.375, 14.231], [-1.635, 5.748, 14.239], [-7.224, 4.647, 14.311], [-8.069, -6.474, 14.342], [-4.658, 5.299, 14.398], [-5.281, 2.308, 14.54], [-4.855, -0.337, 15.972], [-1.869, 8.364, 16.093], [-3.319, 4.01, 16.114], [-6.431, -4.595, 16.116], [-7.85, 3.103, 16.153], [-0.911, 3.123, 16.176], [-2.861, 1.42, 16.17], [-2.367, -1.124, 16.162], [-6.919, -2.057, 16.2], [-3.875, 6.696, 16.166], [-7.428, 0.516, 16.202], [-5.94, 4.85, 16.327], [-4.373, -2.942, 17.972], [-0.478, 0.553, 18.101], [-5.443, 2.341, 18.163], [-1.328, 5.778, 18.04], [-3.494, -0.02, 18.052], [-7.413, -3.542, 18.101], [-4.278, 5.194, 18.062], [-8.471, 1.735, 18.078], [-3.353, 8.094, 18.068], [-7.575, 4.631, 18.089], [-2.42, 2.897, 18.105], [-6.273, -0.579, 18.041], [-4.9, -0.286, 20.042], [-0.9, 3.182, 20.01], [-5.912, 4.925, 19.902], [-1.907, 8.374, 20.02], [-3.902, 6.647, 19.991], [-7.939, 3.159, 19.987], [-2.907, 1.42, 20.009], [-6.911, -2.017, 19.959], [-2.4, -1.172, 19.962], [-6.44, -4.644, 20.057], [-3.408, 4.035, 20.035], [-7.398, 0.548, 19.956], [-4.457, -2.913, 21.701], [-0.359, 0.601, 21.865], [-5.349, 2.259, 21.871], [-1.455, 5.783, 21.862], [-3.326, -0.05, 21.944], [-7.474, -3.373, 21.947], [-4.492, 5.193, 21.916], [-8.382, 1.708, 21.89], [-3.455, 8.104, 21.931], [-7.312, 4.547, 21.88], [-2.371, 2.878, 21.942], [-6.456, -0.595, 21.941]]}, "structure_relaxed_in_r2scan": {"lattice_angstrom": [[-2.007, 10.427, 0.0], [-8.027, -6.951, 0.0], [-4.431, 1.751, 40.062]], "species": ["Cu", "Cu", "Cu", "Cu", "Cu", "Cu", "Cu", "Cu", "Cu", "Cu", "Cu", "Cu", "Y", "Y", "Y", "Y", "Ge", "Cu", "Cu", "Cu", "Cu", "Cu", "Cu", "Y", "Ge", "Ge", "Ge", "Ge", "Ge", "Ge", "Ge", "Ge", "Ge", "Ge", "Ge", "Ge", "Ge", "Ge", "Ge", "Ge", "Ge", "Ge", "Ge", "Ge", "Ge", "Ge", "Ge", "Ge", "Ge", "Ge", "Ge", "Ge", "Ge", "Ge", "Ge", "Ge", "Ge", "Ge", "Ge", "Ge", "Ge", "Ge", "Ge", "Ge", "Ge", "Ge", "Ge", "Ge", "Ge", "Ge", "Ge", "Ge", "Ge", "Ge", "Ge", "Ge", "Ge", "Ge", "Ge", "Ge", "Ge", "Ge", "Ge", "Ge", "Ge", "Ge", "Ge", "Ge", "Ge", "Ge", "Ge", "Ge", "Ge", "Ge", "Ge", "Ge", "Ge", "Ge", "Ge", "Ge", "Ge", "Ge", "Ge", "Ge", "Ge", "Ge", "Ge", "Ge", "Ge", "Ge", "Ge", "Ge", "Ge", "Ge", "Ge", "Ge", "Ge", "Ge", "Ge", "Ge", "Ge", "Ge", "Y", "Y", "Ge", "Ge", "Ge", "Ge", "Ge", "Ge", "Ge", "Ge", "Ge", "Ge", "Ge", "Ge", "Ge", "Cu", "Cu", "Y", "Cu", "Cu", "Cu", "Cu", "Y", "Cu", "Y", "Cu", "Y", "Cu", "Cu", "Cu", "Cu", "Cu", "Cu", "Cu", "Cu", "Cu", "Cu", "Cu", "Cu", "Y", "Y", "Y", "Y", "Cu", "Cu", "Cu", "Cu", "Cu", "Cu", "Cu", "Cu", "Cu", "Cu", "Cu", "Cu", "Cu", "Cu", "Cu", "Cu", "Cu", "Cu", "Cu", "Cu", "Y", "Y", "Y", "Y", "Cu", "Cu", "Cu", "Cu", "Cu", "Cu", "Cu", "Cu"], "cartesian_positions_angstrom": [[-3.962, 3.96, -16.358], [-3.033, -1.137, -16.214], [-3.507, 1.393, -16.25], [-5.468, -0.317, -16.255], [-7.939, 0.537, -16.157], [-1.533, 3.134, -16.16], [-2.437, 8.438, -16.223], [-7.478, -2.121, -16.204], [-4.534, 6.744, -16.127], [-6.989, -4.68, -16.184], [-8.534, 3.219, -16.172], [-6.575, 4.897, -16.158], [-1.998, 5.801, -14.83], [-1.213, 0.639, -14.463], [-4.85, -2.728, -14.441], [-5.954, 2.07, -14.464], [-4.992, 5.085, -14.356], [-8.994, 1.762, -14.263], [-7.994, -3.55, -14.259], [-3.854, 8.301, -14.258], [-6.958, -0.733, -14.258], [-3.17, 2.925, -14.254], [-4.004, -0.006, -14.152], [-7.97, 4.647, -13.508], [-2.062, -1.21, -12.05], [-6.01, -1.076, -12.063], [-3.94, 2.248, -12.054], [-8.111, -4.508, -12.016], [-8.09, 2.168, -12.027], [-2.003, 5.786, -11.991], [-5.877, 5.819, -11.899], [-0.026, 0.012, -11.158], [-6.002, 3.408, -11.143], [-6.014, -3.427, -11.122], [-4.003, -0.018, -11.06], [-2.063, 3.521, -11.023], [-8.039, -0.086, -11.025], [-3.906, 6.975, -10.995], [-8.036, -6.935, -8.651], [-6.024, 3.454, -8.643], [-6.002, -3.469, -8.624], [-4.007, -0.002, -8.6], [-2.009, 3.463, -8.578], [-8.01, 0.005, -8.578], [-4.015, 6.96, -8.559], [-8.022, 4.631, -7.818], [-4.018, 4.626, -7.79], [-1.994, 8.121, -7.79], [-8.022, -2.321, -7.788], [-2.006, 1.151, -7.779], [-6.004, 1.152, -7.778], [-4.01, -2.309, -7.774], [-8.027, -2.317, -5.325], [-2.007, 8.11, -5.325], [-6.02, 1.158, -5.325], [-8.027, 4.634, -5.325], [-2.007, 1.158, -5.325], [-4.013, 4.634, -5.325], [-4.013, -2.317, -5.325], [-6.02, -1.158, -4.506], [-8.027, 2.317, -4.506], [-4.013, 2.317, -4.506], [-6.02, 5.793, -4.506], [-8.027, -4.634, -4.506], [-2.007, 5.793, -4.506], [-2.007, -1.158, -4.506], [-6.02, -1.158, -2.048], [-8.027, 2.317, -2.048], [-4.013, 2.317, -2.048], [-6.02, 5.793, -2.048], [-8.027, -4.634, -2.048], [-2.007, 5.793, -2.048], [-2.007, -1.158, -2.048], [-4.013, 0.0, -1.229], [-6.02, 3.476, -1.229], [-2.007, 3.476, -1.229], [-4.013, 6.951, -1.229], [-6.02, -3.476, -1.229], [-8.027, 0.0, -1.229], [-2.007, 10.427, -1.229], [-4.013, 0.0, 1.229], [-6.02, 3.476, 1.229], [-2.007, 3.476, 1.229], [-4.013, 6.951, 1.229], [-6.02, -3.476, 1.229], [-8.027, 0.0, 1.229], [0.0, 0.0, 1.229], [-2.007, 1.158, 2.048], [-4.013, 4.634, 2.048], [-8.027, -2.317, 2.048], [-2.007, 8.11, 2.048], [-4.013, -2.317, 2.048], [-6.02, 1.158, 2.048], [-8.027, 4.634, 2.048], [-2.007, 1.158, 4.506], [-4.013, 4.634, 4.506], [-8.027, -2.317, 4.506], [-2.007, 8.11, 4.506], [-4.013, -2.317, 4.506], [-6.02, 1.158, 4.506], [-8.027, 4.634, 4.506], [-8.027, -4.634, 5.325], [-2.007, 5.793, 5.325], [-6.02, -1.158, 5.325], [-8.027, 2.317, 5.325], [-2.007, -1.158, 5.325], [-4.013, 2.317, 5.325], [-6.02, 5.793, 5.325], [-3.992, 2.263, 7.767], [-6.037, -1.187, 7.76], [-1.999, -1.255, 7.771], [-5.948, 5.835, 7.785], [-8.03, 2.308, 7.807], [-2.113, 5.821, 7.803], [-8.027, -4.628, 7.815], [-8.078, -0.039, 8.558], [-4.016, -0.122, 8.613], [-5.987, -3.494, 8.606], [-6.01, 3.496, 8.611], [-10.041, 3.47, 8.634], [-1.99, 3.5, 8.661], [-4.032, 6.934, 8.892], [-4.148, 1.791, 10.725], [-2.828, -1.476, 11.026], [-8.244, -0.037, 11.025], [-5.596, -3.148, 11.025], [-9.791, 3.53, 11.14], [-1.642, 3.479, 11.195], [-6.087, 3.737, 11.166], [-7.634, -2.205, 12.085], [-1.782, 1.123, 12.092], [-7.918, 5.042, 12.081], [-6.752, 1.416, 12.248], [-1.957, 8.206, 12.288], [-4.173, 6.629, 12.439], [-3.75, 4.147, 12.458], [-4.869, -0.217, 12.746], [-2.918, 0.052, 14.097], [-2.187, 2.674, 14.11], [-4.628, -2.843, 14.029], [-8.264, 1.59, 14.165], [-6.746, -0.68, 14.176], [-3.556, 8.233, 14.197], [-7.648, -3.318, 14.239], [-1.655, 5.767, 14.202], [-7.209, 4.677, 14.31], [-8.048, -6.446, 14.304], [-4.688, 5.31, 14.387], [-5.287, 2.34, 14.523], [-4.843, -0.321, 15.946], [-1.838, 8.366, 16.094], [-3.314, 4.021, 16.108], [-6.445, -4.565, 16.109], [-7.871, 3.121, 16.162], [-0.917, 3.129, 16.176], [-2.878, 1.432, 16.196], [-2.355, -1.116, 16.179], [-6.886, -2.039, 16.209], [-3.832, 6.682, 16.154], [-7.419, 0.514, 16.205], [-5.935, 4.838, 16.33], [-4.372, -2.943, 17.991], [-0.473, 0.552, 18.092], [-5.406, 2.34, 18.155], [-1.349, 5.789, 18.025], [-3.508, -0.04, 18.06], [-7.424, -3.541, 18.101], [-4.277, 5.174, 18.052], [-8.449, 1.725, 18.09], [-3.353, 8.1, 18.054], [-7.574, 4.654, 18.078], [-2.401, 2.92, 18.116], [-6.245, -0.551, 18.043], [-4.904, -0.281, 20.063], [-0.886, 3.188, 20.021], [-5.904, 4.931, 19.889], [-1.909, 8.36, 20.012], [-3.898, 6.64, 19.986], [-7.952, 3.18, 19.979], [-2.895, 1.409, 20.003], [-6.903, -2.014, 19.958], [-2.398, -1.183, 19.955], [-6.424, -4.625, 20.051], [-3.41, 4.05, 20.042], [-7.385, 0.536, 19.96], [-4.441, -2.898, 21.726], [-0.376, 0.608, 21.897], [-5.349, 2.276, 21.908], [-1.454, 5.763, 21.896], [-3.318, -0.069, 21.942], [-7.449, -3.391, 21.959], [-4.511, 5.18, 21.926], [-8.385, 1.702, 21.864], [-3.464, 8.108, 21.925], [-7.296, 4.574, 21.866], [-2.374, 2.879, 21.925], [-6.45, -0.6, 21.965]]}}], "notes_on_the_results": {"notes": ["in its cell the two crystals have mixed, so the interface isn't abrupt: the barrier there is that of the mixed layer found, and not of the contact's own crystal and face, and the interface energy includes the heat of that reaction, as far as this thin cell and short search let it go", "the search could add or remove atoms at the chemical potentials given, as if from a reservoir, and the interface energy includes what that gained; had the two crystals been their only source, with pure elements left over, the same cells would give 0.49 J/m², or less if those elements reacted in turn"]}, "run_times": ["structure search with the learned potential PET-MAD (197 atoms): 799 s on 16 vCPUs (Intel Xeon).", "r²SCAN relaxation in our DFT code (197 atoms): 343 s on 60 vCPUs (AMD EPYC).", "r²SCAN single point in our DFT code (197 atoms): 1,855 s on 60 vCPUs (AMD EPYC)."]}